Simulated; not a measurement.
{"formula": "TaNiP", "space_group": "Pnma", "property": "Seebeck coefficient against doping and temperature", "of": {"carriers": "electrons"}, "method": {"name": "Boltzmann equation at a constant relaxation time, on HSE06's bands with spin–orbit coupling, as our own script fitted them to its levels and r²SCAN's", "program": "The DFT code and BoltzTraP2 26.3.1", "known_error": "In our tests on five undoped semimetals at 300 K, it had the wrong sign in two, and missed the measured coefficients by 8 to 79 μV/K, while it gave another, Fe₂VAl, a false gap of about 1 eV. In later tests with the DFT code on ScAs and WSi₂, whose bands overlap by over 1 eV, it had the right signs, and missed their small coefficients by up to 7 μV/K. Our only test on a doped crystal whose bands overlap by over 0.1 eV in r²SCAN was Cu₃SbSe₄, which is really a semiconductor, and there it missed measured coefficients by up to 370 μV/K."}, "notes": ["BoltzTraP2 interpolated the bands from 832 k-points that symmetry leaves distinct, and misses further points near the edges by about 11 meV.", "Each mass is that of one parabolic band with as many electrons and the same conductivity or Seebeck coefficient. Those are of the electrons alone, and count the undoped crystal's own among them.", "The values without an axis are for grains of all orientations side by side.", "While one sign of carrier conducts, the coefficient depends on how the relaxation time changes with energy, and not on its length. The second set of values has scattering in proportion to the density of states, which in doped crystals missed measurements by more, nearly always falling short, and sometimes had the wrong sign. Among undoped semimetals it had the measured sign in CoSi, NbP, NbAs, TaAs and ScAs, but on r²SCAN's bands not in Fe₂VAl.", "Doping only moves the Fermi level in the static crystal's bands, which is crude at 10²¹ per cm³. Phonon drag and polarons are left out, and whether the crystal can be so doped or so heated isn't calculated."], "caution": "Some of these results are doubtful; see the notes after them.", "values": {"net_doping_per_cm3": [1e+18, 1e+19, 1e+20, 1e+21], "seebeck_coefficient_microvolt_per_K": {"300 K": [30, 28, 5, -39], "600 K": [17, 15, -5, -69], "900 K": [4, 3, -10, -74]}, "seebeck_coefficient_with_scattering_by_density_of_states_microvolt_per_K": {"300 K": [-45, -46, -47, 11], "600 K": [-40, -40, -37, 9], "900 K": [-31, -31, -29, 1]}, "seebeck_coefficient_by_axis_microvolt_per_K": {"a": {"300 K": [3, 1, -17, -33], "600 K": [-6, -8, -25, -63], "900 K": [-12, -13, -24, -73]}, "b": {"300 K": [13, 12, -9, -36], "600 K": [-7, -9, -26, -63], "900 K": [-19, -20, -31, -71]}, "c": {"300 K": [79, 78, 56, -50], "600 K": [70, 68, 45, -84], "900 K": [45, 44, 30, -78]}}, "conductivity_over_relaxation_time_1e18_per_ohm_m_s": {"300 K": [39, 38, 37, 110], "600 K": [52, 52, 52, 100], "900 K": [70, 70, 71, 100]}, "conductivity_over_relaxation_time_by_axis_1e18_per_ohm_m_s": {"a": {"300 K": [42, 42, 43, 130], "600 K": [57, 57, 59, 120], "900 K": [77, 77, 78, 110]}, "b": {"300 K": [38, 38, 38, 120], "600 K": [51, 51, 52, 110], "900 K": [68, 68, 69, 100]}, "c": {"300 K": [36, 35, 29, 86], "600 K": [48, 48, 45, 82], "900 K": [67, 67, 65, 84]}}, "undoped_seebeck_coefficient_microvolt_per_K": {"300 K": 30, "600 K": 17, "900 K": 4}, "undoped_seebeck_coefficient_with_scattering_by_density_of_states_microvolt_per_K": {"300 K": -45, "600 K": -40, "900 K": -32}, "undoped_seebeck_coefficient_by_axis_microvolt_per_K": {"a": {"300 K": 3, "600 K": -6, "900 K": -12}, "b": {"300 K": 14, "600 K": -7, "900 K": -19}, "c": {"300 K": 79, "600 K": 70, "900 K": 46}}, "undoped_conductivity_over_relaxation_time_1e18_per_ohm_m_s": {"300 K": 39, "600 K": 52, "900 K": 70}, "undoped_conductivity_over_relaxation_time_by_axis_1e18_per_ohm_m_s": {"a": {"300 K": 42, "600 K": 57, "900 K": 77}, "b": {"300 K": 38, "600 K": 51, "900 K": 68}, "c": {"300 K": 36, "600 K": 48, "900 K": 67}}, "undoped_carriers_of_each_sign_per_cm3": {"300 K": 1.3e+20, "600 K": 2.1e+20, "900 K": 3.6e+20}, "fermi_level_above_the_conduction_band_bottom_eV": {"300 K": [0.17, 0.17, 0.19, 0.4], "600 K": [0.19, 0.19, 0.21, 0.38], "900 K": [0.21, 0.21, 0.22, 0.35]}, "conductivity_mass_in_electron_masses": {"300 K": [0.16, 0.16, 0.17, 0.25], "600 K": [0.19, 0.19, 0.2, 0.28], "900 K": [0.24, 0.24, 0.25, 0.32]}, "seebeck_mass_in_electron_masses": {"300 K": [0.55, 0.55, 0.6, 1.3], "600 K": [0.76, 0.76, 0.81, 1.3], "900 K": [0.97, 0.98, 1.0, 1.2]}, "highest_power_factor_over_relaxation_time_1e10_W_per_m_K2_s": {"300 K": 17, "600 K": 49, "900 K": 55}, "doping_at_that_power_factor_per_cm3": {"300 K": 1e+21, "600 K": 1e+21, "900 K": 1e+21}, "seebeck_coefficient_at_that_power_factor_microvolt_per_K": {"300 K": -39, "600 K": -69, "900 K": -74}, "overlap_of_these_bands_eV": 0.22}, "structure": {"cell": {"a": 6.085, "b": 3.559, "c": 7.059}, "sites": [["Ta", "4c", 0.021, 0.25, 0.1656], ["Ni", "4c", 0.1512, 0.25, 0.5698], ["P", "4c", 0.2841, 0.25, 0.8777]], "relaxed_in": "r²SCAN", "starting_structure": "a calculated one from the Materials Project"}, "ground_state": {"method": "r²SCAN", "program": "dft", "energy_above_hull_meV_per_atom": 0, "magnetic_order": "none"}, "notes_on_the_results": {"notes": ["The bands are r²SCAN's, corrected by a fit to HSE06's own levels at 66 k-points. Near the edges the fit misses a point that is left out of it by about 24 meV, on average.", "The bands have an overlap of 0.22 eV, against an overlap of 0.27 eV in r²SCAN with spin–orbit coupling. A narrow gap or an overlap can change much with the method, and these results with it. HSE06 was made self-consistent on a thin k-mesh, which can widen a narrow gap by about 0.05 eV.", "Within 0.3 eV of their bottom, the conduction bands have minima at a point near k = (0.5, 0.18, 0.48) (2 valleys, shared by 2 bands), at a point near k = (0, 0.22, 0) (2 valleys, 0.24 eV higher), at a point near k = (0.27, 0, 0) (2 valleys, 0.24 eV higher) and at a point near k = (0, 0.06, 0) (2 valleys, 0.28 eV higher). Here k is in the reciprocal axes of the conventional cell. Near the valence band's top the fit misses one of HSE06's own levels by 26 meV. Valleys with a barrier of under 15 meV between them count as one.", "If the real crystal has a gap, even HSE06 may leave it too narrow or closed, since the structure was relaxed without one, which can move the bonds that set it.", "The undoped crystal's own electrons and holes change the coefficient by 10 μV/K or more up to 10²⁰ per cm³ at 300 K, up to 10²⁰ at 600 K and up to 10²¹ at 900 K, and the second set's often at heavier doping and lower temperature too. Those values, of which some even have their sign reversed, hang on the overlap, and on giving electrons and holes the same relaxation time.", "The undoped values hang on the overlap, and the coefficient above all on the assumption that electrons and holes have the same relaxation time. At 300, 600 and 900 K the two sets disagree even in its sign, so the bands alone don't settle it.", "The highest power factor is sought among the dopings of 10¹⁷ to 10²¹ per cm³ that give the coefficient the carriers' own sign, and leave the Fermi level within 0.5 eV of the overlap. At 300, 600 and 900 K it is still rising at one of those limits. At 300, 600 and 900 K its coefficient is under 100 μV/K in size, so the carriers' own conduction of heat would leave a poor thermoelectric."]}, "run_times": {"this_property": ["r²SCAN+SOC single point with band energies, 14 runs (12 atoms, 320 k-points): from 22 s (bands at 12 k-points) to 49 s (bands at 86 k-points) on 16 vCPUs (AMD EPYC), summing to 8.7 min.", "Gaussian-process model of a hybrid's correction to the bands, 5 runs: 2 to 3 s each on 4 vCPUs (Intel Xeon), summing to 12 s.", "HSE06+SOC single point with band energies, 5 runs (12 atoms, 45 k-points, light settings): from 2.2 min (bands at 9 k-points) to 2.5 min (bands at 12 k-points) on 16 vCPUs (AMD EPYC), summing to 12 min.", "BoltzTraP2, band interpolation and Boltzmann transport (12 atoms, 9 bands, 832 irreducible k-points): 32 s on 4 vCPUs (Intel Xeon).", "BoltzTraP2, band interpolation and search for valleys (12 atoms, 9 bands, 832 irreducible k-points): 28 s on 4 vCPUs (Intel Xeon).", "Together these used 5.6 vCPU-hours."]}}